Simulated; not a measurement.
{"formula": "Zr4Rh3Pt", "space_group": "Pm", "property": "optical response and colour of a metal", "method": {"name": "r²SCAN", "program": "dft", "known_error": "In our tests on 21 metals, its reflectance near 633 nm missed the measured one by 4 percentage points in the median, but by 19 to 28 in copper, TiN and AuAl₂, and in an earlier test by 38 in VN."}, "notes": ["The spectrum is that of independent particles, without local fields or spin–orbit coupling. The free electrons' damping isn't calculated, but taken as 0.1 eV. The transitions between bands are smeared by 0.1 eV, and their lifetimes, which would smooth peaks and dips, are left out.", "A reflectance is a flat surface's at normal incidence, and the colour is that of its mirror reflection in daylight. They and ε are means over polarisations. The film is free-standing and has that mean ε, and the sunlight is AM1.5G. The sphere is far smaller than the wavelength, and a value for a range is a mean over photon energy.", "The lowest plasmon is taken as the first energy at which ε₁ rises through zero with an ε₂ under 2, or under 5 if that zero is sharp. The strongest peak of energy loss can lie far higher. Over 8 eV ε₁ often grazes zero, so the plasmon can be many eV wide, and another zero could have counted. Its energy hasn't been tested against measurement."], "structure": {"cell": {"a": 5.359, "b": 4.429, "c": 6.182, "beta": 89.62}, "sites": [["Zr", "1a", 0, 0, 0], ["Zr", "1a", 0.2161, 0, 0.4927], ["Zr", "1b", 0.4954, 0.5, 0.8479], ["Zr", "1b", 0.7157, 0.5, 0.3444], ["Rh", "1a", 0.5303, 0, 0.1229], ["Rh", "1a", 0.68, 0, 0.6251], ["Rh", "1b", 0.1931, 0.5, 0.2177], ["Pt", "1b", 0.0127, 0.5, 0.7156]], "relaxed_in": "r²SCAN", "starting_structure": "a guess, made by putting other elements into another crystal's structure, and relaxing or resizing it with learned potentials"}, "values": {"unscreened_plasma_energy_of_free_electrons_eV": 3.14, "least_unscreened_plasma_energy_over_polarisations_eV": 2.93, "polarisation_of_plasmon_and_onset": "in the direction in which the crystal conducts best", "lowest_plasmon_eV": 14.5, "interband_onset_eV": null, "reflectance_percent": {"450 nm": 51, "550 nm": 51, "633 nm": 52, "650 nm": 52}, "permittivity_at_633_nm": {"ε1": 6.1, "ε2": 21}, "interband_ε2": {"0.5 eV": 65, "0.75 eV": 46, "1 eV": 33, "1.25 eV": 25, "1.5 eV": 23, "2 eV": 21, "3 eV": 18, "5 eV": 13}, "colour_CIELAB": {"L*": 77, "a*": 1, "b*": 0, "C*": 1}, "sunlight_absorbed_by_an_opaque_piece_percent": 45, "daylight_through_a_10_nm_film_percent": 22, "width_of_hyperbolic_range_eV": 0.0, "absorption_of_a_small_sphere_in_water_um2_per_um3": {"400 to 700 nm": 12, "700 to 1350 nm": 5.1}, "mean_interband_ε2_from_800_to_2500_nm": 36}, "ground_state": {"method": "r²SCAN", "program": "dft", "energy_above_hull_meV_per_atom": 10, "magnetic_order": "none"}, "notes_on_the_results": {"notes": ["The free electrons' plasma energy is 3.14 eV (3.3 at 11° from a, 3.1 at 11° from c and 2.9 along b). The plasmon is given for light polarised in the direction in which the crystal conducts best. That polarisation's ε₁ first rises through zero at 1.15 eV, but with an ε₂ of 29 that is too damped to count as a plasmon. The lowest zero that is sharp, or has little loss, is the plasmon at 14.50 eV.", "For light polarised in the direction in which the crystal conducts best, the ε₂ of the transitions between bands is already over 1 at 0.3 eV, the lowest energy that is looked at, so no onset is given. A clear window, in which it stays under 1 just above the plasmon, is looked for only where the plasmon lies under 5 eV.", "At 633 nm, depending on the polarisation, the reflectance runs from 49 to 55%, a contrast of 6 points.", "The absorption of a small sphere of it in water has no strong, clear peak between 0.5 and 5 eV, but rises to 41 μm² per μm³ by 5 eV. The sphere's plasmon needs ε₁ near −3.5 and a small ε₂.", "From 3.95 eV to 4.42 eV, ε₁ is negative for one polarisation and positive for another, and that is the widest of several such stretches. But to count as hyperbolic it has to be larger in size than ε₂ in both, and no such range is 0.05 eV wide. Within that stretch it comes nearest at 4.23 eV, where ε is −1.5 + 17i along b and 1.4 + 16i along c."]}, "run_times": {"this_property": ["r²SCAN single point with independent-particle optics (8 atoms, 392 k-points, 196-point k-mesh for the optics, 144 bands, k·p interpolation between the k-points): 2.5 min on 4 vCPUs (AMD EPYC)."]}}